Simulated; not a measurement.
{"conductor": "Cu (fcc)", "boundary": "Σ5 (210)[001] symmetric tilt boundary", "disorientation_deg": 36.9, "guest": "Mg", "series": ["The resistance that guests add to the Σ5 (210)[001] symmetric tilt boundary of Cu (fcc)", "The resistance that Mg adds to conductors' grain boundaries"], "method": "Landauer transmission at zero bias between two semi-infinite perfect crystals, from plane-wave PAW DFT in our DFT code, in r²SCAN, PBEsol and LAK (the meta-GGA of Lebeda, Aschebrock and Kümmel), all on one structure. The junction's potential comes from a slab of 61 atoms, with about 15 Å or more of each crystal, k-points that span 38 Å or more, a Gaussian smearing of 0.1 eV and no search for lower electronic states. Each crystal's potential comes from a bulk run of its own. The plane waves fade out smoothly around 450 eV in r²SCAN, 360 eV in PBEsol and 570 eV in LAK. The conductance per area, G, is averaged over the electrons' energies at 300 K, with the atoms at rest, and is summed over 631 inequivalent k-points in r²SCAN, which the program refined. With G₁ and G₂ the perfect crystals' ballistic conductances, the specific resistance is 1/G − (1/G₁ + 1/G₂)/2, a formula that takes the arriving electrons' directions to be randomised. 1 fΩ m² is 10⁻¹⁵ Ω m². Those sizes and methods are of the cell with 7.0 guests per nm². The clean boundary has the same cutoffs, in its own repeat.", "structure_found_by": "The clean boundary is flat, ordered and at 0 K. 1,082 trials on interatomic potentials, ranked by the learned potential PET-MAD, proposed its forms. r²SCAN relaxed the best in a periodic bicrystal, whose boundaries are about 12 Å apart, and this is the lowest that ended soundly, or the simplest that ties with it. It was then set between two perfect crystals at r²SCAN's lattice, which were held at the offset of that bicrystal's grains, and r²SCAN relaxed the 19 Å between them again, in a slab with about 7 Å or more of each. At 1.17 guests per nm², a learned potential proposed the guest's sites, r²SCAN relaxed 6 of them, and the lowest sound one was taken. Each denser cell starts from that site in a smaller repeat, with no new search, so it needn't be the lowest form at its coverage, and whether it would form wasn't calculated. Every cell was relaxed as a bicrystal with guests at one of its two boundaries, whose grains could part and slide, and then between perfect crystals as the clean one was. The guests are an ordered array, and not a random one. The dilute guest had no moment over 0.1 μB, so no cell has spin.", "tests": "On 15 ordered grain boundaries in 11 conductors, 25 Å of each crystal in the slab changed the resistance by at most 0.5%. Relaxing a region about 10 Å thicker around each of those boundaries changed its resistance by at most 2%. As a second code, SIESTA with TBtrans repeated 200 of our smaller ordered boundaries in PBEsol, on the same structures and by the same formula. Of those, 95 had a guest, and 183 were drawn at random. It gave no result on 2 more. Our DFT code's whole resistance differed from SIESTA's by a median 1.3%, and by at most 20%. In seven null tests, in which the guest was the host's own atom in a shaken supercell, the resistance came within 1.5% of the clean boundary's, and our margin for a real change is twice that. Without the refined run, what the guests add in the main method moved by a median 0.2% of the clean boundary's resistance, and by at most 3%, in 51 cells of 19 cases. A null test at copper's coherent twin was then 3.6% off, so without that run the margin is 7% at a boundary that reflects under a tenth.", "lab_check": "We found no usable measurement of what a known amount of an impurity adds to a boundary's resistance. On elemental metals' clean boundaries this method missed its lab check, as in earlier studies, since real polycrystals resisted up to several times as much.", "the_dilute_site": {"about": "In r²SCAN, PBEsol and RPBE, on r²SCAN's structures, scaled to each method's lattice, at a fixed length and at 0 K. A negative energy favours the boundary over the guest's lowest site in the bulk. In 20 tests, twice the area moved such an energy by about 0.04 eV on average (3 to 6% of the mean size), and by 0.2 eV at most. The lab check above isn't of these energies.", "sort": "in place of Cu", "distance_from_the_boundary's_plane_A": 0.0, "segregation_energy_eV": {"r²SCAN": -0.58, "PBEsol": -0.6, "RPBE": -0.5}}, "by_coverage": [{"guests_per_nm2": 1.17, "guests'_spacing_along_their_rows_and_between_those_A": [8.8, 9.8], "doubts": ["Some of these results are doubtful; see the notes after them."], "results": {"r²SCAN": {"specific_resistance_fOhm_m2": 0.152, "conductance_per_fOhm_m2": 0.9838, "perfect_crystal's_ballistic_conductance_per_fOhm_m2": 1.16, "percent_of_channels_reflected": 15.0, "program's_estimate_of_the_k_sum's_error_in_the_conductance_percent": 0.6}, "PBEsol": {"specific_resistance_fOhm_m2": 0.15, "conductance_per_fOhm_m2": 0.9875, "perfect_crystal's_ballistic_conductance_per_fOhm_m2": 1.16, "percent_of_channels_reflected": 14.8, "program's_estimate_of_the_k_sum's_error_in_the_conductance_percent": 0.6}, "LAK": {"specific_resistance_fOhm_m2": 0.154, "conductance_per_fOhm_m2": 0.9799, "perfect_crystal's_ballistic_conductance_per_fOhm_m2": 1.15, "percent_of_channels_reflected": 15.1, "program's_estimate_of_the_k_sum's_error_in_the_conductance_percent": 0.6}}, "clean_boundary's_specific_resistance_fOhm_m2": {"r²SCAN": 0.141, "PBEsol": 0.139, "LAK": 0.145}, "added_resistance_fOhm_m2": {"r²SCAN": 0.011, "PBEsol": 0.011, "LAK": 0.009}, "added_as_percent_of_the_clean": {"r²SCAN": 8, "PBEsol": 8, "LAK": 6}, "agreement": "All 3 methods with a value have it raise the resistance, by 6% to 8%.", "in_r²SCAN": {"guest's_neighbours_within_1.25_times_its_shortest_bonds_A": {"Cu": [2.67, 2.67, 2.68, 2.68, 2.7, 2.7, 2.7, 2.7, 2.71, 2.71, 2.76, 2.76]}, "widening_over_the_clean_boundary_A": 0.08, "grains'_slide_from_the_start_A": 0.0, "largest_change_in_a_distance_under_3.5_A_from_the_start_A": 0.01, "guest's_Bader_charge_e": 1.58}, "notes_on_the_results": {"doubts": ["In r²SCAN and PBEsol and LAK this cell or the clean one lacks the second, refined self-consistent run, so their difference is less sure."]}}, {"guests_per_nm2": 3.5, "guests'_spacing_along_their_rows_and_between_those_A": [4.4, 6.5], "doubts": ["Some of these results are doubtful; see the notes after them."], "results": {"r²SCAN": {"specific_resistance_fOhm_m2": 0.184, "conductance_per_fOhm_m2": 0.9543, "perfect_crystal's_ballistic_conductance_per_fOhm_m2": 1.16, "percent_of_channels_reflected": 17.5, "program's_estimate_of_the_k_sum's_error_in_the_conductance_percent": 0.6}, "PBEsol": {"specific_resistance_fOhm_m2": 0.181, "conductance_per_fOhm_m2": 0.9585, "perfect_crystal's_ballistic_conductance_per_fOhm_m2": 1.16, "percent_of_channels_reflected": 17.3, "program's_estimate_of_the_k_sum's_error_in_the_conductance_percent": 0.6}, "LAK": {"specific_resistance_fOhm_m2": 0.183, "conductance_per_fOhm_m2": 0.9536, "perfect_crystal's_ballistic_conductance_per_fOhm_m2": 1.15, "percent_of_channels_reflected": 17.4, "program's_estimate_of_the_k_sum's_error_in_the_conductance_percent": 0.5}}, "clean_boundary's_specific_resistance_fOhm_m2": {"r²SCAN": 0.141, "PBEsol": 0.139, "LAK": 0.145}, "added_resistance_fOhm_m2": {"r²SCAN": 0.043, "PBEsol": 0.042, "LAK": 0.038}, "added_as_percent_of_the_clean": {"r²SCAN": 30, "PBEsol": 30, "LAK": 26}, "agreement": "All 3 methods with a value have it raise the resistance, by 26% to 30%.", "in_r²SCAN": {"guest's_neighbours_within_1.25_times_its_shortest_bonds_A": {"Cu": [2.68, 2.68, 2.69, 2.69, 2.73, 2.73, 2.73, 2.73, 2.74, 2.74, 2.75, 2.75]}, "widening_over_the_clean_boundary_A": 0.23, "grains'_slide_from_the_start_A": 0.0, "largest_change_in_a_distance_under_3.5_A_from_the_start_A": 0.15, "guest's_Bader_charge_e": 1.58}, "notes_on_the_results": {"doubts": ["In r²SCAN and PBEsol and LAK this cell or the clean one lacks the second, refined self-consistent run, so their difference is less sure."]}}, {"guests_per_nm2": 7.0, "guests'_spacing_along_their_rows_and_between_those_A": [3.6, 4.0], "doubts": ["Some of these results are doubtful; see the notes after them."], "results": {"r²SCAN": {"specific_resistance_fOhm_m2": 0.232, "conductance_per_fOhm_m2": 0.9126, "perfect_crystal's_ballistic_conductance_per_fOhm_m2": 1.16, "percent_of_channels_reflected": 21.2, "program's_estimate_of_the_k_sum's_error_in_the_conductance_percent": 0.5}, "PBEsol": {"specific_resistance_fOhm_m2": 0.227, "conductance_per_fOhm_m2": 0.9188, "perfect_crystal's_ballistic_conductance_per_fOhm_m2": 1.16, "percent_of_channels_reflected": 20.9, "program's_estimate_of_the_k_sum's_error_in_the_conductance_percent": 0.5}, "LAK": {"specific_resistance_fOhm_m2": 0.228, "conductance_per_fOhm_m2": 0.9149, "perfect_crystal's_ballistic_conductance_per_fOhm_m2": 1.16, "percent_of_channels_reflected": 20.8, "program's_estimate_of_the_k_sum's_error_in_the_conductance_percent": 0.5}}, "clean_boundary's_specific_resistance_fOhm_m2": {"r²SCAN": 0.141, "PBEsol": 0.139, "LAK": 0.145}, "added_resistance_fOhm_m2": {"r²SCAN": 0.091, "PBEsol": 0.088, "LAK": 0.083}, "added_as_percent_of_the_clean": {"r²SCAN": 65, "PBEsol": 63, "LAK": 57}, "agreement": "All 3 methods with a value have it raise the resistance, by 57% to 65%.", "in_r²SCAN": {"guest's_neighbours_within_1.25_times_its_shortest_bonds_A": {"Cu": [2.68, 2.68, 2.68, 2.68, 2.72, 2.72, 2.79, 2.79, 2.79, 2.79, 2.85, 2.85]}, "widening_over_the_clean_boundary_A": 0.47, "grains'_slide_from_the_start_A": 0.01, "largest_change_in_a_distance_under_3.5_A_from_the_start_A": 0.22, "guest's_Bader_charge_e": 1.58}, "notes_on_the_results": {"doubts": ["In r²SCAN and PBEsol and LAK this cell or the clean one lacks the second, refined self-consistent run, so their difference is less sure."]}}], "the_boundary": {"about": "In r²SCAN, for the clean boundary in the periodic bicrystal. A bond joins atoms within 3.05 Å. An atom is disturbed if its neighbours lie, as a root mean square, over a tenth of the shortest bond from their places in either grain.", "lattice_constants_A": [3.576, 3.576, 3.576], "energy_J_m2": 0.999, "excess_volume_A3_per_A2": 0.35, "repeat's_area_A2": 14.3, "the_boundary's_plane_is": "a mirror", "disturbed_atoms_per_nm2": 35.0, "net_bonds_missing_per_nm2": 21.0, "shortest_distances_A": {"bicrystal": {"Cu–Cu": 2.27}, "bulk": {"Cu–Cu": 2.53}}}, "structure_at_7.0_guests_per_nm2": {"guest's_place_among_the_atoms_between_counted_from_0": 11, "repeat_in_the_plane_A": [[3.5757, 0.0, 0.0], [-1.7878, 3.9977, 0.0]], "lower_crystal": {"fills_the_heights_below_A": 2.992, "vectors_A": [[-3.5757, 0.0, 0.0], [-1.7878, -3.9977, 0.0], [-1.7878, -1.5991, 0.7995]], "atoms_A": [["Cu", 0.891, 3.181, 6.59]]}, "atoms_between_A": [["Cu", 0.891, 1.582, 3.388], ["Cu", 0.891, 3.981, 4.195], ["Cu", -0.897, 2.38, 4.991], ["Cu", 0.891, 0.783, 5.794], ["Cu", 0.891, 3.179, 6.593], ["Cu", 2.679, 1.58, 7.399], ["Cu", -0.897, 3.983, 8.191], ["Cu", 0.891, 2.39, 8.991], ["Cu", 2.679, 0.778, 9.815], ["Cu", -0.897, 3.202, 10.609], ["Cu", 0.891, 1.635, 11.34], ["Mg", 2.679, 0.06, 12.577], ["Cu", 0.891, 1.635, 13.814], ["Cu", -0.897, 3.202, 14.544], ["Cu", 2.679, 0.778, 15.339], ["Cu", 0.891, 2.39, 16.163], ["Cu", -0.897, 3.983, 16.962], ["Cu", 2.679, 1.58, 17.755], ["Cu", 0.891, 3.179, 18.561], ["Cu", 0.891, 0.783, 19.36], ["Cu", -0.897, 2.38, 20.162], ["Cu", 0.891, 3.981, 20.959], ["Cu", 0.891, 1.582, 21.765]], "upper_crystal": {"fills_the_heights_above_A": 22.162, "vectors_A": [[3.5757, 0.0, 0.0], [1.7878, 3.9977, 0.0], [1.7878, 1.5991, 0.7995]], "atoms_A": [["Cu", 0.891, 3.181, 18.564]]}}, "run_times": ["r²SCAN relaxation between two leads, in our DFT code, 2 runs (41 atoms): 29 to 116 s each on 16 vCPUs (AMD EPYC, Intel Xeon).", "r²SCAN relaxation of a bicrystal and its third vector, in our DFT code (180 atoms): 199 s on 32 vCPUs (Intel Xeon).", "r²SCAN relaxation of a bicrystal and its third vector, in our DFT code (180 atoms): 12 s on one H200.", "r²SCAN relaxation between two leads, in our DFT code, 2 runs (82 to 246 atoms): 73 to 713 s each on 32 vCPUs (AMD EPYC).", "r²SCAN transmission in our DFT code (366 atoms): 601 s on one H100.", "PBEsol transmission in our DFT code (366 atoms): 521 s on one H100.", "LAK transmission in our DFT code (366 atoms): 1,142 s on one H100.", "r²SCAN transmission in our DFT code, 2 runs (61 atoms): 501 to 796 s each on 16 vCPUs (Intel Xeon).", "PBEsol transmission in our DFT code, 2 runs (61 atoms): 226 to 640 s each on 16 vCPUs (AMD EPYC, Intel Xeon).", "LAK transmission in our DFT code, 2 runs (61 atoms): 407 to 1,266 s each on 16 vCPUs (AMD EPYC, Intel Xeon).", "r²SCAN relaxation of a bicrystal and its third vector, in our DFT code, 4 runs (30 to 60 atoms): 8 to 49 s each on 16 vCPUs (AMD EPYC).", "r²SCAN transmission in our DFT code (122 atoms): 2,585 s on 32 vCPUs (Intel Xeon).", "PBEsol transmission in our DFT code (122 atoms): 1,396 s on 32 vCPUs (Intel Xeon).", "LAK transmission in our DFT code (122 atoms): 2,543 s on 32 vCPUs (AMD EPYC 9755)."]}